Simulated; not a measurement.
{"material": "amorphous Ge₄₂As₂₀S₃₈", "family": "selector and phase-change alloys", "design": {"base": "Ge", "second": "S", "second_percent": 38, "third": "As", "third_percent": 20, "fourth": null, "fourth_percent": 0}, "nominal_atomic_percent": {"As": 20.0, "Ge": 42.0, "S": 38.0}, "method": "One cell of this glass, which learned potentials quenched from the melt and DFT then relaxed. One cell's values scatter about the glass's. The melts were cooled under a load, which was chosen to bring six trial glasses near their measured densities. So fast a quench leaves more disorder than a real glass has, and the composition may really crystallise or unmix. VASP then calculated the cells in r²SCAN+rVV10 at one k-point, without spin. A cell counts as relaxed if no force is over 0.15 eV/Å. A learned potential proposes how the ions follow a strain or a field, and directions in which it slides are pinned. That can leave one cell's modulus a fifth too high. The moduli are Voigt's averages, an upper bound. Neighbours are counted within 0.4 Å of the sum of their covalent radii but not across four-membered rings, and their means are over the atoms. The mean bond length averages each kind of bond's median. The formation energy is from the elements' crystals and molecules, whose runs had their own cutoff and k-meshes, with no correction. The electrons' responses are plain r²SCAN's. The spectrum is of independent electrons on a finer mesh, with the empty bands raised by HSE06's shift. Tauc's line is fitted where α is 100,000 to 400,000 per cm. The index is at 1550 nm, from that spectrum alone. The index leaves out the defects' absorption, below the Tauc gap or under 0.25 eV in r²SCAN. A nearly gapless cell's index can be a fifth from the others'.", "check_against_measurements": {"summary": "Against measurements on chalcogenide films and glasses, this method's mean error, and its root-mean-square error in a change, were: density 3% low and 4% (32 cases, and 1 with no value); Young's modulus 14% low and 20% (32 cases); index 7% high and 11% (18 cases); dielectric constant κ 4% high and 24% (8 cases, and 2 with no value); Tauc gap 22% low and 29% (27 cases). Over amorphous materials of all sorts, they were 1% high and 2% for 50 bond lengths, and 1% high and 13% for 53 coordination numbers. Between like materials the Tauc gap did no better than predicting no change. There were too few cases to judge dielectric constant κ. No formation energy or thermal conductivity was compared.", "properties": {"density": {"bar": "met", "least_change_taken_as_resolved": "10%"}, "Young's modulus": {"bar": "missed, with an error in a change of 20%, against a bar of 13% and 44% for predicting no change", "least_change_taken_as_resolved": "22%"}, "refractive index": {"bar": "missed, with an error in a change of 11%, against a bar of 3.5% and 22% for predicting no change", "least_change_taken_as_resolved": "13%"}, "mean bond length": {"bar": "missed, with an error in a change of 2.7% among films, against a bar of 2% and 22% for predicting no change", "least_change_taken_as_resolved": "4%"}, "mean coordination number": {"bar": "missed, with an error in a change of 13% (15% among films), against a bar of 10% and 69% for predicting no change", "least_change_taken_as_resolved": "17%"}}, "failed": {"Tauc gap, between like materials": "an error in a change of 29%, against a bar of 9% and 24% for predicting no change"}}, "atoms_in_the_cell": {"As": 20, "Ge": 42, "S": 38}, "density_g_per_cm3": 3.927, "youngs_modulus_gpa": 36.44, "mean_coordination": 3.04, "mean_bond_length_angstrom": 2.374, "formation_energy_ev_per_atom": -0.098, "bulk_modulus_gpa": 25.796, "shear_modulus_gpa": 14.408, "failures": [], "structure_from_the_learned_potential": {"cubic_cell_side_angstrom": 13.422, "positions_angstrom": {"As": [[1.6, 5.547, 6.746], [11.643, 5.997, 10.417], [9.394, 12.249, 13.378], [9.466, 2.151, 11.113], [13.028, 4.022, 9.755], [7.546, 3.993, 13.198], [11.604, 0.471, 6.786], [8.937, 9.4, 11.288], [10.993, 4.586, 1.32], [0.215, 10.798, 7.541], [8.008, 4.093, 10.789], [6.434, 9.725, 11.43], [1.081, 8.563, 8.224], [10.491, 2.718, 6.951], [1.533, 4.01, 13.389], [4.051, 9.737, 3.979], [5.502, 0.006, 3.513], [4.412, 3.513, 2.792], [4.906, 1.332, 1.567], [9.744, 10.044, 6.419]], "Ge": [[2.116, 12.293, 10.333], [5.309, 11.22, 2.493], [10.936, 2.819, 13.026], [0.241, 9.673, 5.31], [6.34, 1.491, 8.17], [13.298, 6.755, 12.05], [0.004, 7.163, 5.621], [11.135, 2.468, 9.327], [13.301, 5.705, 0.906], [2.993, 1.809, 8.223], [5.954, 6.885, 13.122], [0.993, 2.358, 1.682], [3.435, 13.261, 0.141], [1.269, 3.492, 5.395], [5.109, 3.857, 5.224], [4.349, 7.65, 2.751], [9.559, 12.481, 6.852], [7.727, 8.177, 2.429], [3.179, 13.416, 4.479], [5.27, 8.232, 6.159], [11.33, 8.461, 3.114], [9.921, 11.294, 10.033], [7.597, 5.134, 7.856], [1.66, 8.842, 10.543], [10.196, 0.939, 1.103], [3.82, 6.071, 5.766], [8.064, 9.041, 7.936], [13.194, 3.029, 12.029], [12.174, 7.733, 8.702], [8.196, 1.947, 6.635], [0.959, 0.267, 0.329], [6.076, 10.089, 9.024], [7.043, 1.633, 0.368], [3.368, 11.471, 6.215], [1.767, 10.298, 3.41], [12.266, 2.929, 2.657], [5.818, 3.162, 9.958], [13.075, 9.946, 0.496], [3.421, 2.525, 10.765], [5.788, 12.446, 8.219], [2.5, 2.274, 3.624], [11.337, 10.059, 8.307]], "S": [[12.108, 0.425, 8.988], [12.776, 12.109, 0.784], [7.393, 7.231, 6.706], [4.328, 11.255, 0.47], [9.396, 7.603, 3.783], [7.439, 10.401, 2.428], [2.919, 6.216, 3.614], [4.242, 7.973, 0.573], [1.096, 1.92, 7.066], [8.36, 0.149, 5.3], [4.012, 0.205, 11.336], [5.695, 11.705, 6.094], [12.547, 3.675, 4.758], [2.039, 6.801, 11.314], [12.795, 6.827, 3.474], [8.333, 1.609, 2.164], [7.398, 3.901, 5.559], [10.797, 12.579, 11.615], [5.878, 7.573, 11.027], [6.284, 6.772, 3.387], [8.043, 7.332, 0.383], [4.382, 8.882, 8.229], [11.548, 6.711, 6.788], [9.037, 7.906, 9.615], [1.395, 9.1, 1.511], [11.892, 10.377, 4.087], [8.53, 12.738, 8.88], [4.673, 1.911, 6.559], [11.4, 0.873, 2.981], [5.41, 4.905, 8.534], [5.416, 4.728, 13.121], [3.158, 10.334, 11.106], [13.033, 9.172, 11.726], [7.41, 13.138, 12.656], [11.127, 8.903, 0.939], [3.326, 12.834, 8.256], [0.495, 0.917, 11.631], [1.65, 12.492, 3.04]]}}, "structure_relaxed_by_dft": {"cubic_cell_side_angstrom": 13.46, "positions_angstrom": {"As": [[1.383, 5.535, 6.8], [11.682, 5.959, 10.514], [9.457, 12.254, 13.373], [9.537, 2.136, 11.137], [13.083, 3.997, 9.764], [7.627, 3.946, 13.251], [11.632, 0.477, 6.743], [8.998, 9.386, 11.3], [11.257, 4.554, 1.273], [0.229, 10.745, 7.57], [8.089, 4.085, 10.831], [6.513, 9.794, 11.562], [1.041, 8.534, 8.295], [10.562, 2.737, 6.957], [1.663, 3.894, 13.281], [4.139, 9.859, 3.894], [5.466, 0.119, 3.128], [4.918, 3.505, 3.129], [4.711, 1.414, 1.184], [9.731, 10.115, 6.455]], "Ge": [[1.972, 12.332, 10.154], [5.292, 11.292, 2.302], [11.052, 2.786, 13.031], [0.229, 9.664, 5.308], [6.414, 1.51, 8.233], [13.394, 6.617, 12.172], [13.327, 7.174, 5.615], [11.187, 2.451, 9.329], [0.203, 5.626, 1.016], [3.083, 1.808, 8.197], [5.891, 6.892, 13.235], [1.223, 2.283, 1.625], [3.609, 13.073, 13.38], [1.363, 3.506, 5.353], [5.133, 4.028, 5.43], [4.269, 7.631, 2.873], [9.56, 12.57, 6.845], [7.635, 8.303, 2.501], [3.257, 0.071, 4.325], [5.009, 8.349, 6.35], [11.253, 8.566, 3.15], [9.99, 11.304, 10.064], [7.609, 5.366, 8.022], [1.571, 8.84, 10.627], [10.229, 0.925, 1.063], [3.706, 6.134, 6.04], [7.991, 9.152, 7.96], [13.315, 2.911, 12.009], [12.155, 7.708, 8.756], [8.225, 2.041, 6.666], [1.169, 0.126, 0.278], [6.095, 10.248, 9.163], [7.014, 1.576, 0.312], [3.45, 11.617, 6.054], [1.798, 10.354, 3.45], [12.479, 2.822, 2.566], [5.885, 3.156, 10.04], [13.084, 9.986, 0.532], [3.445, 2.418, 10.77], [5.796, 12.531, 8.204], [2.797, 2.452, 3.588], [11.356, 10.068, 8.339]], "S": [[12.17, 0.414, 8.951], [12.862, 12.156, 0.78], [7.178, 7.402, 6.716], [4.272, 11.002, 0.336], [9.305, 7.734, 3.835], [7.451, 10.523, 2.473], [2.746, 6.424, 3.931], [4.041, 7.748, 0.664], [1.178, 1.922, 7.034], [8.343, 0.243, 5.308], [3.963, 0.031, 11.133], [5.789, 11.701, 6.104], [12.71, 3.678, 4.631], [2.053, 6.78, 11.277], [12.516, 6.789, 3.556], [8.335, 1.545, 2.101], [7.439, 4.058, 5.749], [10.911, 12.571, 11.645], [5.829, 7.673, 11.149], [6.248, 6.795, 3.424], [7.95, 7.46, 0.444], [4.354, 9.029, 8.479], [11.436, 6.781, 6.832], [8.979, 7.917, 9.58], [1.28, 9.071, 1.632], [11.912, 10.457, 4.128], [8.628, 12.778, 8.925], [4.784, 1.953, 6.592], [11.452, 0.834, 2.938], [5.426, 4.982, 8.74], [5.487, 4.703, 13.196], [2.977, 10.427, 11.153], [13.013, 9.059, 11.836], [7.485, 13.14, 12.61], [11.084, 9.035, 0.967], [3.397, 12.892, 8.162], [0.524, 0.752, 11.62], [1.553, 12.552, 3.106]]}}, "run_times": ["melt and quench on a learned NEP in LAMMPS, and an anneal on PET-MAD-S 1.6, 6 runs (100 atoms): 1,179 to 1,339 s each on 4 vCPUs (AMD EPYC).", "r²SCAN+rVV10 relaxation in VASP, 6 runs (100 atoms): 351 to 1,205 s each on 16 vCPUs (AMD EPYC, Intel Xeon).", "r²SCAN response to a field in VASP, 4 runs (100 atoms): 1,543 to 3,035 s each on 16 vCPUs (AMD EPYC).", "r²SCAN+rVV10 force constants in VASP, 4 runs (100 atoms): 435 to 649 s each on 16 vCPUs (AMD EPYC).", "r²SCAN+rVV10 elastic constants in VASP, 6 runs (100 atoms): 647 to 1,105 s each on 16 vCPUs (AMD EPYC, Intel Xeon).", "HSE06 levels in VASP, 4 runs (100 atoms): 96 to 197 s each on 16 vCPUs (AMD EPYC, Intel Xeon).", "r²SCAN optical spectrum in VASP, 4 runs (100 atoms): 404 to 761 s each on 16 vCPUs (AMD EPYC)."]}